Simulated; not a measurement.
{"layers_of": "OH", "formula": "HO", "series": "Only the coverage changes.", "face": "Cu(111)", "about": "Part of a network of reactions for the thermal atomic layer deposition of Cu on itself. The slab was cut from the crystal at rev-vdW-DF2's lattice (a = 3.608 Å), and is 6.2 Å thick, with its lowest 50% of atoms held. In rev-vdW-DF2's tests of this slab with Cl, CO and an adatom, a finer k-mesh than the energies' moved an energy of adsorption by up to 0.02 eV (1.4%), a wider cell (where the site was the same) by 0.03 eV (2.2%), and more held layers by 0.04 eV (3.0%), where the percentages are of those energies' mean size.", "method": "Plane-wave PAW DFT in our DFT code. rev-vdW-DF2 made the structures and vibrations, from starts that learned potentials proposed, and r²SCAN+rVV10, optB88-vdW and RPBE are single points on those structures. optB88-vdW is close kin to rev-vdW-DF2, so their agreement shows little. RPBE has no dispersion, so it binds large fragments too weakly, to the slab and to each other. A star marks what is adsorbed. Energies are electronic, with no zero-point energy unless they say so. PET-MAD ran with D3 dispersion. The slab is Cu64, with its lowest 32 atoms held, in a cell of 0.90 nm² by 22.5 Å, with a dipole correction. Its k-mesh is 2×2 shifted for structures and 4×4 shifted for energies, which are extrapolated from a Gaussian smearing of 0.2 eV. Each energy had a search for lower electronic states. rev-vdW-DF2's also tested for a magnet, and the other methods have spin only where it found one. Each layer is the lowest that was found with every copy whole and touching the slab, and with no atom of the slab over about 1.8 Å from its site. It has to repeat with the cell, so an order that doesn't fit is missed. Copies may not come within bonding distance, of about 1.25 single bonds, except by metal, Si or B atoms, or as bare P. Nothing here tests a layer against breaking up, or against a compound of the film.", "known_errors": ["Against 9 binding energies of H, O and small molecules on Ru, Rh and Ir, derived from measurements, the mean absolute error was 0.33 eV (29% of the mean size) in rev-vdW-DF2, 0.49 (43%) in r²SCAN+rVV10, 0.33 (29%) in optB88-vdW and 0.29 (25%) in RPBE. In rev-vdW-DF2, all of them were too strong. RPBE's error is mostly that of NH₃ and two alkanes, which it binds too weakly or not at all. In rev-vdW-DF2, 7 differences between them of over 0.2 eV (0.61 on average) were 25% off, and 100% had the right sign. So rev-vdW-DF2 missed our pass mark (0.2 eV and 25%, with differences under 50% off and 85% right in sign). Trends between faces are barely tested. No measured case had a halogen, a precursor or a large ligand, or was on Mo or a compound.", "Against the 7 densest layers seen in vacuum on Ru and Rh, the mean absolute error was 0.10 of a layer (17% of the mean size) in rev-vdW-DF2, 0.14 (23%) in r²SCAN+rVV10, 0.10 (17%) in optB88-vdW and 0.08 (14%) in RPBE. Ours end where one more molecule binds by under 30 kT, partly at assumed temperatures, and Cl's and Br's were 56% and 31% too dense in rev-vdW-DF2, though slow sticking may limit the measured ones. Against 2 measured falls of binding with coverage on Ru, the mean absolute error was 0.18 eV (41% of the mean size) in rev-vdW-DF2, 0.15 (34%) in r²SCAN+rVV10, 0.18 (40%) in optB88-vdW and 0.07 (16%) in RPBE. So rev-vdW-DF2 met our pass mark (20% in the layers, and 0.2 eV and 50% in the falls). No measured case was of a large ligand, or on Mo or a compound.", "For 42 random fragments and faces, a search twice as long from another seed differed by 0.010 eV a copy on average over 216 counts (4% of their mean change with coverage), and 0.24 at worst, where no atom of the slab had moved by over 0.8 Å. Where one had, it was 0.037 eV a copy on average over 69 counts (11% of their mean change with coverage), and 0.23 at worst.", "In 54 random cases with no spin in the narrower cells, VASP's r²SCAN+rVV10 gave the changes in a copy's mean energy with coverage within 0.011 eV of this program's on average (2.4% of their mean size), and 0.05 eV at worst."], "search": "At each count the learned potential PET-MAD began 64 to 96 relaxations, of ordered and random arrangements and of changes to the lowest. Another learned potential also ranked the lowest, with short anneals. DFT relaxed up to 4 of each count, and a lower one may exist.", "reaction": "H2O(g) → OH* + 0.5 H2(g)", "how_to_read": "A further copy's energy is the mean for those added since the row before. Structures have z from the clean slab's highest atom. Distances between copies leave out H. Only the last listed copy vibrates, with everything else still, and it needn't be a typical one.", "clean_face_in_rev-vdW-DF2": {"sides_Å": [[10.2, 0.0], [-5.1, 8.84]], "repeats_of_its_smallest_cell": 16, "work_function_eV": 5.02, "highest_atoms_Å": "Cu -0.03 1.49 -2.06; Cu -1.30 3.70 -2.06; Cu -2.58 5.91 -2.06; Cu -3.85 8.12 -2.06; Cu 2.52 1.49 -2.06; Cu 1.25 3.70 -2.06; Cu -0.03 5.91 -2.06; Cu -1.30 8.12 -2.06; Cu 5.08 1.49 -2.06; Cu 3.80 3.70 -2.06; Cu 2.52 5.91 -2.06; Cu 1.25 8.12 -2.06; Cu 7.63 1.49 -2.06; Cu 6.35 3.70 -2.06; Cu 5.07 5.91 -2.06; Cu 3.80 8.12 -2.06; Cu 1.24 0.75 0.00; Cu -0.03 2.96 0.00; Cu -1.31 5.17 0.00; Cu -2.58 7.38 0.00; Cu 3.80 0.75 0.00; Cu 2.52 2.96 0.00; Cu 1.24 5.17 0.00; Cu -0.03 7.38 0.00; Cu 6.35 0.75 0.00; Cu 5.07 2.96 0.00; Cu 3.80 5.17 0.00; Cu 2.52 7.38 0.00; Cu 8.90 0.75 0.00; Cu 7.62 2.96 0.00; Cu 6.35 5.17 0.00; Cu 5.07 7.38 0.00"}, "layers": [{"copies": 1, "per_nm²": 1.1, "each_further_copy_eV": {"rev-vdW-DF2": -0.09, "r²SCAN+rVV10": -0.37, "optB88-vdW": -0.14, "RPBE": 0.44, "range": "0.81 eV, 312% of their mean size (0.28 eV without RPBE)", "signs": "differ, but only by RPBE's"}, "in_rev-vdW-DF2": {"copies_by_their_bonds": {"O to 3 Cu": 1}, "bonds_to_the_slab_Å": {"O–Cu": "2.02 to 2.03"}, "mean_bader_charge_e": -0.58, "work_function_eV": 4.58, "largest_move_of_a_slab_atom_Å": 0.12, "the_last_copy's_wavenumbers_cm-1": "229 239 360 494 513 3651", "structure_Å": "O -3.85 6.64 1.32; H -3.84 6.63 2.29"}}, {"copies": 4, "per_nm²": 4.4, "each_further_copy_eV": {"rev-vdW-DF2": 0.01, "r²SCAN+rVV10": -0.22, "optB88-vdW": -0.04, "RPBE": 0.48, "range": "0.70 eV, 373% of their mean size (0.23 eV without RPBE)", "signs": "differ, but only by RPBE's"}, "mean_of_all_copies_eV": {"rev-vdW-DF2": -0.01, "r²SCAN+rVV10": -0.26, "optB88-vdW": -0.07, "RPBE": 0.47}, "in_rev-vdW-DF2": {"copies_by_their_bonds": {"O to 3 Cu": 3, "O to 2 Cu": 1}, "bonds_to_the_slab_Å": {"O–Cu": "1.99 to 2.07"}, "to_the_nearest_other_copy_Å": "3.21 to 4.02", "mean_bader_charge_e": -0.59, "work_function_eV": 3.9, "largest_move_of_a_slab_atom_Å": 0.12, "the_last_copy_is_bonded": "O to 3 Cu", "the_last_copy's_wavenumbers_cm-1": "209 229 358 425 460 3646", "structure_Å": "O -1.26 3.72 1.37; H -1.58 3.69 2.29; O 5.75 4.00 1.58; H 5.00 4.34 2.09; O 2.51 4.41 1.36; H 2.31 4.41 2.31; O 5.12 0.04 1.36; H 5.11 0.05 2.33"}}, {"copies": 6, "per_nm²": 6.7, "each_further_copy_eV": {"rev-vdW-DF2": 0.02, "r²SCAN+rVV10": -0.16, "optB88-vdW": -0.04, "RPBE": 0.46, "range": "0.62 eV, 365% of their mean size (0.18 eV without RPBE)", "signs": "differ, but only by RPBE's"}, "mean_of_all_copies_eV": {"rev-vdW-DF2": 0.0, "r²SCAN+rVV10": -0.23, "optB88-vdW": -0.06, "RPBE": 0.47}, "in_rev-vdW-DF2": {"copies_by_their_bonds": {"O to 3 Cu": 3, "O to 2 Cu": 3}, "bonds_to_the_slab_Å": {"O–Cu": "1.99 to 2.09"}, "to_the_nearest_other_copy_Å": "2.78 to 3.89", "mean_bader_charge_e": -0.58, "work_function_eV": 4.01, "largest_move_of_a_slab_atom_Å": 0.1, "the_last_copy_is_bonded": "O to 2 Cu", "the_last_copy's_wavenumbers_cm-1": "126 216 344 574 612 3613", "structure_Å": "O 6.43 -2.23 1.37; H 6.64 -2.33 2.31; O -1.28 3.69 1.38; H -1.30 3.72 2.36; O 5.03 5.31 1.55; H 4.81 4.47 2.02; O 3.81 2.80 1.63; H 3.71 1.93 2.07; O 5.13 8.87 1.32; H 5.34 8.73 2.25; O -1.91 8.52 1.61; H -1.21 8.08 2.13"}}, {"copies": 8, "per_nm²": 8.9, "each_further_copy_eV": {"rev-vdW-DF2": -0.01, "r²SCAN+rVV10": -0.14, "optB88-vdW": -0.03, "RPBE": 0.6, "range": "0.74 eV, 379% of their mean size (0.13 eV without RPBE)", "signs": "differ, but only by RPBE's"}, "mean_of_all_copies_eV": {"rev-vdW-DF2": 0.0, "r²SCAN+rVV10": -0.2, "optB88-vdW": -0.05, "RPBE": 0.5}, "in_rev-vdW-DF2": {"copies_by_their_bonds": {"O to 2 Cu": 8}, "bonds_to_the_slab_Å": {"O–Cu": "1.97 to 1.98"}, "to_the_nearest_other_copy_Å": "2.55", "mean_bader_charge_e": -0.52, "work_function_eV": 5.32, "largest_move_of_a_slab_atom_Å": 0.18, "the_last_copy's_wavenumbers_cm-1": "237 340 408 818 921 3287", "structure_Å": "O -4.52 6.28 1.54; H -3.97 6.99 1.96; O 4.40 4.07 1.54; H 4.96 4.78 1.96; O 3.13 1.86 1.54; H 3.68 2.57 1.96; O 1.85 -0.35 1.54; H 2.41 0.36 1.96; O 2.48 9.57 1.54; H 2.82 10.40 1.96; O 1.21 7.36 1.54; H 1.54 8.19 1.96; O -0.07 5.15 1.54; H 0.26 5.98 1.96; O -1.34 2.94 1.54; H -1.01 3.77 1.96"}}, {"copies": 10, "per_nm²": 11.1, "each_further_copy_eV": {"rev-vdW-DF2": 0.48, "r²SCAN+rVV10": 0.29, "optB88-vdW": 0.38, "RPBE": 0.94, "range": "0.65 eV, 124% of their mean size (0.19 eV without RPBE)", "signs": "agree"}, "mean_of_all_copies_eV": {"rev-vdW-DF2": 0.09, "r²SCAN+rVV10": -0.1, "optB88-vdW": 0.04, "RPBE": 0.59}, "in_rev-vdW-DF2": {"copies_by_their_bonds": {"O to 2 Cu": 8, "O to 3 Cu": 2}, "bonds_to_the_slab_Å": {"O–Cu": "1.93 to 2.13"}, "to_the_nearest_other_copy_Å": "2.54 to 2.88", "mean_bader_charge_e": -0.53, "work_function_eV": 5.46, "largest_move_of_a_slab_atom_Å": 0.26, "the_last_copy_is_bonded": "O to 2 Cu", "the_last_copy's_wavenumbers_cm-1": "185 226 405 758 866 3438", "structure_Å": "O -3.65 6.82 1.41; H -3.95 7.52 2.03; O 4.01 2.40 1.41; H 3.70 3.10 2.03; O 2.79 4.93 1.58; H 2.99 5.82 1.97; O 0.24 0.51 1.58; H 0.44 1.40 1.97; O -0.48 8.30 1.61; H 0.23 8.83 2.03; O 7.17 3.88 1.61; H 7.88 4.41 2.04; O 3.49 7.37 1.59; H 3.47 8.22 2.08; O 0.94 2.95 1.59; H 0.92 3.80 2.08; O 7.31 1.01 1.63; H 7.23 1.92 1.99; O -0.35 5.43 1.63; H -0.43 6.34 1.99"}}, {"copies": 12, "per_nm²": 13.3, "each_further_copy_eV": {"rev-vdW-DF2": 1.17, "r²SCAN+rVV10": 0.98, "optB88-vdW": 1.14, "RPBE": 1.85, "range": "0.87 eV, 68% of their mean size (0.19 eV without RPBE)", "signs": "agree"}, "mean_of_all_copies_eV": {"rev-vdW-DF2": 0.27, "r²SCAN+rVV10": 0.08, "optB88-vdW": 0.22, "RPBE": 0.8}, "in_rev-vdW-DF2": {"copies_by_their_bonds": {"O to 2 Cu": 9, "O to 3 Cu": 2, "O to 1 Cu": 1}, "bonds_to_the_slab_Å": {"O–Cu": "1.89 to 2.22"}, "to_the_nearest_other_copy_Å": "2.57 to 2.80", "mean_bader_charge_e": -0.51, "work_function_eV": 5.64, "largest_move_of_a_slab_atom_Å": 0.24, "the_last_copy_is_bonded": "O to 1 Cu", "the_last_copy's_wavenumbers_cm-1": "208 269 421 556 864 3563", "structure_Å": "O 2.94 6.26 1.55; H 3.59 6.87 1.98; O -2.11 4.11 1.75; H -1.30 3.71 2.14; O 7.54 1.46 1.20; H 7.52 1.41 2.17; O 4.56 8.28 1.61; H 5.14 8.92 2.07; O -2.69 9.08 1.48; H -2.81 8.18 1.89; O 0.29 5.36 1.55; H 0.49 6.26 1.92; O 0.21 2.13 1.58; H 1.06 2.53 1.94; O 0.54 8.08 1.58; H 0.05 8.84 2.00; O 4.72 1.72 1.68; H 3.94 2.22 2.06; O 7.12 6.55 1.63; H 7.60 5.78 2.04; O 5.24 4.42 1.13; H 5.31 4.42 2.10; O 2.55 3.27 1.89; H 2.46 4.21 2.16"}}, {"copies": 13, "per_nm²": 14.4, "each_further_copy_eV": {"rev-vdW-DF2": 1.8, "r²SCAN+rVV10": 1.7, "optB88-vdW": 1.79, "RPBE": 2.54, "range": "0.84 eV, 43% of their mean size (0.10 eV without RPBE)", "signs": "agree"}, "mean_of_all_copies_eV": {"rev-vdW-DF2": 0.39, "r²SCAN+rVV10": 0.2, "optB88-vdW": 0.34, "RPBE": 0.93}, "in_rev-vdW-DF2": {"copies_by_their_bonds": {"O to 2 Cu": 8, "O to 3 Cu": 3, "O to 1 Cu": 2}, "bonds_to_the_slab_Å": {"O–Cu": "1.90 to 2.23"}, "to_the_nearest_other_copy_Å": "2.57 to 2.68", "mean_bader_charge_e": -0.5, "work_function_eV": 5.92, "largest_move_of_a_slab_atom_Å": 0.29, "the_last_copy_is_bonded": "O to 2 Cu", "the_last_copy's_wavenumbers_cm-1": "231 330 402 742 940 3228", "structure_Å": "O 1.49 1.63 1.67; H 0.88 2.34 2.00; O -0.88 7.54 1.67; H -0.93 8.48 1.96; O 3.77 8.15 1.40; H 3.02 8.40 2.00; O -2.19 5.29 1.57; H -1.93 6.17 1.95; O 4.07 1.44 1.62; H 3.15 1.65 1.93; O 8.67 2.09 1.37; H 7.91 1.61 1.85; O 1.59 6.54 1.57; H 0.80 7.00 1.96; O 6.66 0.57 1.89; H 5.92 1.06 2.32; O 0.25 4.01 1.62; H -0.63 4.31 1.97; O 6.22 3.22 1.61; H 6.02 4.11 2.01; O 2.89 4.21 1.09; H 2.89 4.37 2.06; O 5.11 5.58 1.68; H 5.38 6.46 2.03; O -3.74 7.85 1.49; H -3.78 8.73 1.94"}}], "denser_layers": "With 14 copies PET-MAD's relaxations left no such layer: two copies came within bonding distance (60 starts); one of the slab's atoms left its site (4 starts). DFT didn't try that count. So the last row is where the search ended, and a real layer may saturate before or after it.", "lower_structures": ["In rev-vdW-DF2, with 10 in the cell, a start in which one of the slab's atoms left its site ended 0.14 eV a cell lower, so that layer is at best metastable."], "whether_the_methods_agree_on_further_copies": {"margin_eV": 0.05, "on_each_member's_sign": {"agree": 3, "disagree": 4}, "on_each_pair's_order": {"agree": 16, "disagree": 0, "too_close_to_tell": 5}}, "run_times": ["a search for a fragment's layers with the learned potential PET-MAD (96 atoms): 3,707 s on 16 vCPUs (AMD EPYC).", "anneals by molecular dynamics, and relaxations with a learned potential, and not DFT, 7 runs (66 to 90 atoms): 66 to 134 s each on one shared H100.", "relaxations with a learned potential, and not DFT, 7 runs (66 to 90 atoms): 1 to 5 s each on one shared H100.", "rev-vdW-DF2 relaxation of a slab in our DFT code, 28 runs (64 to 90 atoms): 33 to 257 s each on 16 vCPUs (AMD EPYC, Intel Xeon).", "rev-vdW-DF2 single point on a slab in our DFT code, with a search for lower electronic states, 9 runs (64 to 90 atoms): 61 to 514 s each on 16 vCPUs (AMD EPYC, Intel Xeon).", "r²SCAN+rVV10 single point on a slab in our DFT code, with a search for lower electronic states, 8 runs (64 to 90 atoms): 156 to 349 s each on 16 vCPUs (AMD EPYC, Intel Xeon).", "optB88-vdW single point on a slab in our DFT code, with a search for lower electronic states, 8 runs (64 to 90 atoms): 51 to 257 s each on 16 vCPUs (AMD EPYC, Intel Xeon).", "RPBE single point on a slab in our DFT code, with a search for lower electronic states, 8 runs (64 to 90 atoms): 39 to 168 s each on 16 vCPUs (AMD EPYC, Intel Xeon).", "rev-vdW-DF2 force constants of an adsorbate by finite differences in our DFT code, 7 runs (66 to 90 atoms): 178 to 535 s each on 16 vCPUs (AMD EPYC, Intel Xeon)."]}